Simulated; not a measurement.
{"formula": "LaRhPt", "space_group": "P-6m2", "property": "optical response and colour of a metal", "method": {"name": "r²SCAN", "program": "dft", "known_error": "In our tests on 21 metals, its reflectance near 633 nm missed the measured one by 4 percentage points in the median, but by 19 to 28 in copper, TiN and AuAl₂, and in an earlier test by 38 in VN."}, "notes": ["The spectrum is that of independent particles, without local fields or spin–orbit coupling. The free electrons' damping isn't calculated, but taken as 0.1 eV. The transitions between bands are smeared by 0.1 eV, and their lifetimes, which would smooth peaks and dips, are left out.", "A reflectance is a flat surface's at normal incidence, and the colour is that of its mirror reflection in daylight. They and ε are means over polarisations. The film is free-standing and has that mean ε, and the sunlight is AM1.5G. The sphere is far smaller than the wavelength, and a value for a range is a mean over photon energy. The dip is the lowest clear local minimum from 390 to 750 nm, and its place is only rough.", "r²SCAN misplaces the f levels of La, so the transitions from or to them are unreliable.", "The lowest plasmon is taken as the first energy at which ε₁ rises through zero with an ε₂ under 2, or under 5 if that zero is sharp. The strongest peak of energy loss can lie far higher. Over 8 eV ε₁ often grazes zero, so the plasmon can be many eV wide, and another zero could have counted. Its energy hasn't been tested against measurement."], "structure": {"cell": {"a": 4.368, "c": 4.047}, "sites": [["La", "1a", 0, 0, 0], ["Rh", "1d", "1/3", "2/3", 0.5], ["Pt", "1f", "2/3", "1/3", 0.5]], "relaxed_in": "r²SCAN", "starting_structure": "a calculated one from the Alexandria database"}, "values": {"unscreened_plasma_energy_of_free_electrons_eV": 1.63, "least_unscreened_plasma_energy_over_polarisations_eV": 1.53, "polarisation_of_plasmon_and_onset": "along c", "lowest_plasmon_eV": 9.39, "interband_onset_eV": null, "reflectance_percent": {"450 nm": 56, "550 nm": 59, "633 nm": 58, "650 nm": 58}, "permittivity_at_633_nm": {"ε1": 6.1, "ε2": 34}, "dip_in_reflectance": {"wavelength_nm": 420, "reflectance_percent": 53}, "interband_ε2": {"0.5 eV": 15, "0.75 eV": 13, "1 eV": 20, "1.25 eV": 31, "1.5 eV": 40, "2 eV": 33, "3 eV": 20, "5 eV": 7.7}, "colour_CIELAB": {"L*": 81, "a*": -3, "b*": 3, "C*": 4}, "sunlight_absorbed_by_an_opaque_piece_percent": 43, "daylight_through_a_10_nm_film_percent": 14, "width_of_hyperbolic_range_eV": 0.0, "absorption_of_a_small_sphere_in_water_um2_per_um3": {"400 to 700 nm": 10, "700 to 1350 nm": 2.4}, "mean_interband_ε2_from_800_to_2500_nm": 24}, "ground_state": {"method": "r²SCAN", "program": "dft", "energy_above_hull_meV_per_atom": 62, "magnetic_order": "none"}, "notes_on_the_results": {"notes": ["The free electrons' plasma energy is 1.63 eV (1.5 across c and 1.8 along c). The plasmon is given for light polarised along c, where the crystal conducts best. That polarisation's ε₁ first rises through zero at 0.32 eV, but with an ε₂ of 16 that is too damped to count as a plasmon. The lowest zero that is sharp, or has little loss, is the plasmon at 9.39 eV.", "Up to 8 eV, the mean ε₂ of the transitions between bands has a local peak of 40 at 1.5 eV. For light polarised along c, the ε₂ of the transitions between bands is already over 1 at 0.3 eV, the lowest energy that is looked at, so no onset is given. A clear window, in which it stays under 1 just above the plasmon, is looked for only where the plasmon lies under 5 eV.", "At 633 nm, by axis, ε is 4.1 + 43i across c and 10 + 17i along c. Depending on the polarisation, it reflects 64% across c and 46% along c, a contrast of 18 points.", "The absorption of a small sphere of it in water has no strong, clear peak between 0.5 and 5 eV, but rises to 66 μm² per μm³ by 5 eV. The sphere's plasmon needs ε₁ near −3.5 and a small ε₂.", "From 2.05 eV to 3.38 eV, ε₁ is negative for one polarisation and positive for another, and that is the widest of several such stretches. But to count as hyperbolic it has to be larger in size than ε₂ in both, and no such range is 0.05 eV wide. Within that stretch it comes nearest at 3.05 eV, where ε is −5.8 + 23i across c and 3.8 + 15i along c.", "The remaining notes are on the crystal's structure and ground state.", "The crystal lies 62 meV per atom above another structure of this formula, one built by analogy with a form of CeRhPt, in space group Imma."]}, "run_times": {"this_property": ["r²SCAN single point with independent-particle optics (3 atoms, 1,100 k-points, 66 bands, k·p interpolation between the k-points): 34 s on 4 vCPUs (Intel Xeon)."]}}